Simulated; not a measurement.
{"formula": "K2HgNp3O12", "space_group": "C2/m", "property": "electric field gradients and quadrupole couplings", "method": {"name": "r²SCAN", "program": "dft", "known_error": "These runs use the DFT code's usual PAW data, as the ground state did."}, "notes": ["The gradients are for atoms at rest. Vzz is the tensor's principal value of largest size. A coupling is the size of eQVzz/h, for the isotope's tabulated quadrupole moment Q (Stone, IAEA, INDC(NDS)-0833, 2021). A site's number counts its element's sites in the structure's order.", "Spin–orbit coupling is left out, which can move the gradients at and beside Hg and Np. In our tests it moved some heavy elements' by next to nothing, and Bi's in Bi₂Se₃ by over half.", "We haven't compared a gradient at Hg with measurement, so the known error doesn't cover it.", "The gradients are those of the magnetic state, whose order, uneven filling of the orbitals or slight distortion can give a site a gradient or an asymmetry that the structure's symmetry forbids. Where it makes a site's atoms differ, the largest is given. An NQR line leaves out the hyperfine field of that order, which would split it.", "The remaining notes are on the crystal's structure and ground state.", "A partly filled 5f shell has several states in r²SCAN, and a calculation can end in one that is up to 0.1 eV per atom above the lowest, with another gap and another ranking of the magnetic orders. An order of the 5f electrons can distort a crystal far more here than it really does: in our tests it strained a cubic one by 3.5%.", "The ground state's moments on neptunium are the spins alone, without the orbital moments that spin–orbit coupling brings. The real moments on neptunium, and their order, may be quite different, or they may vanish.", "r²SCAN puts the filled 5f levels of neptunium too high and the empty ones too low, so the real gap may be much wider than r²SCAN's, as it was by 1.5 to 2 eV in our tests of three dioxides.", "With spin–orbit coupling a gap in r²SCAN is usually too narrow, so it needn't be nearer the real one than the gap without.", "r²SCAN can choose the wrong magnetic order, or give one to a crystal that really has none."], "caution": "Some of these results are doubtful; see the notes after them.", "values": {"sites": {"K": {"Vzz_1e21_V_per_m2": -2.26, "asymmetry": 0.07, "isotope": "39K", "quadrupole_coupling_size_MHz": 3.3, "highest_NQR_line_MHz": 1.65}, "Hg": {"Vzz_1e21_V_per_m2": -60.6, "asymmetry": 0.08, "Vzz_axis": "towards a neighbouring O", "isotope": "201Hg", "quadrupole_coupling_size_MHz": 567, "highest_NQR_line_MHz": 284}, "Np1": {"Vzz_1e21_V_per_m2": null}, "Np2": {"Vzz_1e21_V_per_m2": null}, "O1": {"Vzz_1e21_V_per_m2": 9.64, "asymmetry": 0.43, "isotope": "17O", "quadrupole_coupling_size_MHz": 5.97, "highest_NQR_line_MHz": 1.73}, "O2": {"Vzz_1e21_V_per_m2": -3.55, "asymmetry": 0.97, "isotope": "17O", "quadrupole_coupling_size_MHz": 2.2, "highest_NQR_line_MHz": 0.584}, "O3": {"Vzz_1e21_V_per_m2": 3.72, "asymmetry": 0.89, "isotope": "17O", "quadrupole_coupling_size_MHz": 2.3, "highest_NQR_line_MHz": 0.619}, "O4": {"Vzz_1e21_V_per_m2": 2.8, "asymmetry": 0.3, "isotope": "17O", "quadrupole_coupling_size_MHz": 1.74, "highest_NQR_line_MHz": 0.512}}}, "structure": {"cell": {"a": 13.017, "b": 7.907, "c": 7.082, "beta": 118.42}, "sites": [["K", "4i", 0.3344, 0, 0.558], ["Hg", "2a", 0, 0, 0], ["Np", "2c", 0, 0, 0.5], ["Np", "4e", 0.25, 0.25, 0], ["O", "4i", 0.0847, 0, 0.3213], ["O", "4i", 0.2553, 0, 0.112], ["O", "8j", 0.1134, 0.1876, 0.6878], ["O", "8j", 0.1457, 0.304, 0.09]], "relaxed_in": "r²SCAN", "starting_structure": "a calculated one from the Alexandria database"}, "ground_state": {"method": "r²SCAN", "program": "dft", "energy_above_hull_meV_per_atom": 58, "magnetic_order": "ferromagnetic", "kind_of_order_is_decided_in_this_method": false}, "notes_on_the_results": {"notes": ["In 10²¹ V/m², Vzz comes out as +20.9 (asymmetry 0.36) at Np1 and +112 (asymmetry 0.12) at Np2. That isn't given as a value, since the f shell may be partly filled, and this calculation can't be relied on for which of its orbitals are filled.", "Where the asymmetry is near 1, Vzz's sign and axis say little.", "The remaining notes are on the crystal's structure and ground state.", "The crystal's relaxation moved far from the starting structure.", "The crystal's relaxation began in space group R-3m with 18 atoms in the primitive cell, and didn't keep that symmetry.", "The magnetic order is undecided, since the lowest states are too close to rank with confidence."]}, "run_times": {"this_property": ["r²SCAN single point with electric field gradients (18 atoms, 120 k-points, spin-polarised): 4.0 min on 4 vCPUs (Intel Xeon)."]}}